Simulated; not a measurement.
{"formula": "Y3Mg3Zn2Ga", "space_group": "P-62m", "property": "plasma frequency and Fermi velocity", "method": {"name": "r²SCAN", "program": "The DFT code and BoltzTraP2 26.3.1", "known_error": "In our tests on 28 metals, its plasma frequencies missed the measured ones by 13% in the median and were mostly too high, most of all in the magnets Fe and FeSn, at 1.7 and 2.6 times the measured."}, "notes": ["BoltzTraP2 interpolated the bands from 96 irreducible k-points. The sums over the Fermi surface are at 300 K, without spin–orbit coupling. The plasma frequency is Drude's, unscreened. All electrons are taken to have one mean free path λ, which isn't calculated. Correlations that make electrons heavier are left out."], "structure": {"cell": {"a": 7.391, "c": 4.317}, "sites": [["Y", "3f", 0.4158, 0, 0], ["Mg", "3g", 0.7575, 0, 0.5], ["Zn", "2d", "1/3", "2/3", 0.5], ["Ga", "1a", 0, 0, 0]], "relaxed_in": "r²SCAN", "starting_structure": "a calculated one from the Open Quantum Materials Database"}, "values": {"plasma_frequency_eV": 3.01, "rms_fermi_velocity_1e5_m_per_s": 3.6, "resistivity_times_mean_free_path_1e-16_ohm_m2": 20.2, "lowest_plasma_frequency_eV": 2.55, "highest_plasma_frequency_eV": 3.77, "resistivity_times_mean_free_path_along_best_axis_1e-16_ohm_m2": 12.5, "resistivity_times_mean_free_path_along_worst_axis_1e-16_ohm_m2": 29.3}, "ground_state": {"method": "r²SCAN", "program": "dft", "energy_above_hull_meV_per_atom": 42, "magnetic_order": "none"}, "notes_on_the_results": {"notes": ["The plasma frequency is 2.55 eV in the ab plane and 3.77 along c, with a root mean square of 3.01. On their own k-mesh, these sums have 0.61 states per eV and atom at the Fermi level.", "The resistivity times λ is 29.3 × 10⁻¹⁶ Ω m² in the ab plane and 12.5 along c, with a harmonic mean of 20.2."]}, "run_times": {"this_property": ["r²SCAN single point with band energies, 2 runs (9 atoms, 243 k-points): 14 s (bands at 48 k-points) and 22 s (bands at 96 k-points) on 4 vCPUs (AMD EPYC).", "r²SCAN single point with band energies (9 atoms, 243 k-points, bands at 320 k-points): 15 s on 16 vCPUs (AMD EPYC).", "BoltzTraP2, band interpolation and Boltzmann transport, 2 runs (9 atoms): 4 s (8 bands, 48 irreducible k-points) and 4 s (9 bands, 96 irreducible k-points) on 4 vCPUs (AMD EPYC).", "Together these used 6.9 vCPU-minutes."]}}